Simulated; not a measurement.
{"formula": "LaPt3", "space_group": "R-3m", "property": "relaxed structure and formation energy", "method": {"name": "r²SCAN", "program": "our DFT code", "known_error": "On alloys and other crystals with few anions or none in our tests, it missed measured formation enthalpies by 0.05 eV per atom and volumes by 1.5% on average. Its competing phases and elements may have used any of our builds. Put on one zero, their energies agreed within 0.13 meV per atom in nine of ten, but about one magnetic run in fifty ended in another state."}, "notes": ["A learned potential took the relaxation's first steps, and DFT finished it. No distortion of lower symmetry was looked for, except any that an order of spins or orbitals brings, so the crystal may be unstable against one.", "The values with spin–orbit coupling rest on a further run, with no atom moved. All the others leave it out. In our tests on six compounds, our DFT code and VASP differed by 0.01 eV per atom on average in the coupling's effect on the formation energy.", "The hull is built from a list of measured and predicted phases of these elements, in the same method. Most of those were relaxed by a learned potential and then loosely by DFT, which in a few left the potential's cell as it was.", "In our tests the cohesive energies of 22 transition metals missed by 0.4 eV per atom on average, and a compound carries its elements' errors in proportion.", "The states at the Fermi level are averaged over about 0.1 eV.", "A label such as La1 counts that element's sites, in the structure's order.", "The formation energy is relative to double hcp La and fcc Pt."], "values": {"formation_energy_eV_per_atom": -1.017, "energy_above_hull_meV_per_atom": 8, "cohesive_energy_eV_per_atom": 6.26, "band_gap_eV": 0.0, "states_at_fermi_level_per_eV_per_atom": 0.8, "unenhanced_sommerfeld_coefficient_mJ_per_K2_per_mol_of_atoms": 1.88, "density_g_per_cm3": 15.55, "volume_Å3_per_atom": 19.33, "magnetic_order": "none", "formation_energy_with_spin_orbit_eV_per_atom": -0.987, "band_gap_with_spin_orbit_eV": 0.0, "states_at_fermi_level_with_spin_orbit_per_eV_per_atom": 0.81, "dimensions_of_bonding": 3, "is_polar": false, "nearest_neighbours_Å": {"Pt–Pt": 2.71, "La–Pt": 3.11}, "neighbours": {"La1": "18 Pt (6 at 3.15 and 12 at 3.55 Å) and 2 La at 3.75 Å", "La2": "12 Pt (6 at 3.11, 3 at 3.24 and 3 at 3.35 Å) and 4 La (3 at 3.48 and 1 at 3.75 Å)", "Pt1": "6 Pt at 2.74 Å and 6 La at 3.24 Å [icosahedron]", "Pt2": "9 Pt (3 at 2.73, 3 at 2.78 and 3 at 3.15 Å) and 3 La at 3.15 Å", "Pt3": "7 Pt at 2.71 to 2.78 Å and 5 La (2 at 3.11, 1 at 3.35 and 2 at 3.55 Å) [icosahedron]"}, "lowest_mixture_of_other_formulas": [{"formula": "La2Pt7", "space_group": "R-3m", "share_of_atoms": 0.662, "formation_energy_eV_per_atom": -0.962, "structure_is_by_analogy": true}, {"formula": "La7Pt16", "space_group": "I-42m", "share_of_atoms": 0.338, "formation_energy_eV_per_atom": -1.148, "structure_is_by_analogy": true}], "energy_above_that_mixture_meV_per_atom": 8}, "measured": ["Measured on LaPt3 (Pm-3m): volume 16.91 Å³/atom (diffraction)."], "structure": {"cell": {"a": 5.462, "c": 26.929}, "sites": [["La", "3a", 0, 0, 0], ["La", "6c", 0, 0, 0.1394], ["Pt", "3b", 0, 0, 0.5], ["Pt", "6c", 0, 0, 0.3325], ["Pt", "18h", 0.1654, 0.8346, 0.2494]], "relaxed_in": "r²SCAN", "before_relaxation": {"source": "a calculated one from the Alexandria database", "space_group": "R-3m", "cell": {"a": 5.497, "c": 27.054}, "sites": [["La", "3a", 0, 0, 0], ["La", "6c", 0, 0, 0.1393], ["Pt", "3b", 0, 0, 0.5], ["Pt", "6c", 0, 0, 0.3326], ["Pt", "18h", 0.1652, 0.8348, 0.2491]]}}, "notes_on_the_results": {"notes": ["An estimate puts this formula's other structure higher. It rests on a stored DFT result in ABINIT's r²SCAN, shifted by a fit to the scale of our DFT code's r²SCAN. Only the shift depends on a structure that a learned potential relaxed. The nearest is in space group Pm-3m, and is estimated to lie about 135 meV per atom higher.", "The relaxed crystal is itself among the listed phases, one built by analogy with a form of LaNi₃.", "No lower state came from starting with parallel or opposed spins."]}, "run_times": {"relaxation_and_ground_state": ["The learned potential PET-MAD, first guess at the structure, which DFT may not use (12 atoms): 11 s on 4 vCPUs (AMD EPYC).", "Our DFT code, r²SCAN single point, 18 runs (12 atoms): from 14 s (49 k-points, spin-polarised) to 38 s (196 k-points, spin-polarised, light settings) on 4 vCPUs (AMD EPYC), summing to 7.3 min.", "Our DFT code, r²SCAN single point, 3 runs (12 atoms, 196 k-points, spin-polarised, light settings): 23 to 31 s each on 16 vCPUs (AMD EPYC), summing to 83 s.", "Our DFT code, r²SCAN relaxation, 2 runs (12 atoms): 14 s (196 k-points, 5 steps) and 17 s (500 k-points, 4 steps) on 16 vCPUs.", "Our DFT code, r²SCAN single point with band energies (12 atoms, 196 k-points, bands at 98 k-points): 11 s on 16 vCPUs (AMD EPYC).", "Our DFT code, r²SCAN single point with density of states (12 atoms, 108 k-points, 864-point k-mesh for the density of states): 9 s on 16 vCPUs (AMD EPYC).", "Our DFT code, r²SCAN+SOC single point with density of states (12 atoms, 108 k-points, 864-point k-mesh for the density of states): 36 s on 16 vCPUs (AMD EPYC).", "Together these used 75 vCPU-minutes."]}}